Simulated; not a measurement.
{"formula": "La4O4SeS2", "space_group": "Amm2", "property": "orbital make-up of the electronic states", "method": {"name": "r²SCAN, with Löwdin's projections of the states", "program": "our DFT code", "known_error": "In our tests on 61 crystals, our DFT code and VASP agreed within 0.05 eV on a centre and 1 point on a share nine times in ten, but another choice of orbitals often changes a share by 10 to 60% of itself, and typically moves a centre by 0.1 eV, or by 0.3 for an early metal's d and 0.7 for a metal's p."}, "notes": ["Our DFT code projects the states on free atoms' orbitals, made orthogonal by Löwdin's method, and our own script averages over energy, so counts and shares are approximate.", "A shell's centre is the mean energy of the middle 80% of its filled states, over all its element's atoms, and its marks are the means around their 10% and 90% points. Its count includes its share of the bonds, so a formally empty shell has one too.", "What a shell has below the lowest energy that is counted, as in the 2s bands of N, O and F, is left out, so its count can be short.", "Energies are from the valence-band top, and states are counted down to −12 eV. A shell may have gaps between its marks, so its centre is a mean and needn't be a level. Weight in a distant band can pull a mark far out, and the centre too.", "The shares of the highest filled and the lowest empty state are means over any states that are degenerate with them. Those within 0.3 eV can differ, since a flatter band nearby can outweigh that state.", "The rest of the states lies in shells that aren't named, such as most elements' outer s, or in no orbital, as between the atoms. Most metals' empty p shells aren't projected on, so their neighbours' counts and shares take in part of that weight.", "The d shell of La is wide enough to take in part of the neighbours' states, so its weight in the filled states can be too high.", "The f shell of La is empty in the free atom, so its count is mixed in from other states, and its weight in the filled states depends much on the projection.", "r²SCAN puts the empty f levels of La too low, so their share of the lowest empty states can be too high.", "These states are calculated without spin–orbit coupling, which would split Se 4p.", "The remaining notes are on the crystal's structure and ground state.", "The gap in r²SCAN is typically 20 to 30% too narrow, by our tests."], "structure": {"cell": {"a": 8.531, "b": 4.068, "c": 13.026}, "sites": [["La", "2a", 0, 0, 0], ["La", "2b", 0.5, 0, 0.011], ["La", "4c", 0.2392, 0, 0.6866], ["O", "2a", 0, 0, 0.5892], ["O", "2b", 0.5, 0, 0.6118], ["O", "4c", 0.246, 0, 0.0866], ["Se", "2a", 0, 0, 0.3113], ["S", "4c", 0.3735, 0, 0.3504]], "relaxed_in": "r²SCAN", "starting_structure": "a calculated one, made by putting other elements into a structure from the Materials Project or the Crystallography Open Database and relaxing it with the learned potential PET-OMat"}, "values": {"filled_shells": {"La 5d": {"electrons_per_atom": 1.3, "centre_eV": -2.72, "lower_mark_eV": -4.8, "upper_mark_eV": -1.1}, "La 4f": {"electrons_per_atom": 0.2, "centre_eV": -1.93, "lower_mark_eV": -3.1, "upper_mark_eV": -0.6}, "O 2p": {"electrons_per_atom": 4.7, "centre_eV": -2.5, "lower_mark_eV": -3.2, "upper_mark_eV": -1.5}, "Se 4p": {"electrons_per_atom": 4.7, "centre_eV": -0.99, "lower_mark_eV": -2.6, "upper_mark_eV": -0.3}, "S 3p": {"electrons_per_atom": 4.3, "centre_eV": -2.41, "lower_mark_eV": -4.3, "upper_mark_eV": -0.5}}, "shares_within_0.3_eV_of_the_valence_band_top_percent": {"Se 4p": 51, "S 3p": 30, "La 5d": 7, "O 2p": 5, "La 4f": 3, "the rest": 4}, "shares_within_0.3_eV_of_the_conduction_band_bottom_percent": {"S 3p": 58, "La 5d": 12, "La 4f": 9, "Se 4p": 2, "O 2p": 1, "the rest": 17}, "shares_of_the_highest_filled_state_percent": {"Se 4p": 45, "S 3p": 39, "La 5d": 6, "O 2p": 5, "La 4f": 4, "the rest": 1}, "shares_of_the_lowest_empty_state_percent": {"S 3p": 56, "La 5d": 14, "La 4f": 8, "O 2p": 1, "Se 4p": 1, "the rest": 21}}, "ground_state": {"method": "r²SCAN", "program": "our DFT code", "energy_above_hull_meV_per_atom": 2, "magnetic_order": "none"}, "run_times": {"this_property": ["Our DFT code, r²SCAN single point with density of states (11 atoms, 147 k-points, 1,372-point k-mesh for the density of states): 36 s on 16 vCPUs (AMD EPYC)."]}}